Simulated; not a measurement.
{"formula": "SrRhGeN", "space_group": "P4/nmm", "property": "plasma frequency and Fermi velocity", "method": {"name": "r²SCAN", "program": "The DFT code and BoltzTraP2 26.3.1", "known_error": "In our tests on 28 metals, its plasma frequencies missed the measured ones by 13% in the median and were mostly too high, most of all in the magnets Fe and FeSn, at 1.7 and 2.6 times the measured."}, "notes": ["BoltzTraP2 interpolated the bands from 360 irreducible k-points. The sums over the Fermi surface are at 300 K, without spin–orbit coupling. The plasma frequency is Drude's, unscreened. All electrons are taken to have one mean free path λ, which isn't calculated. Correlations that make electrons heavier are left out."], "structure": {"origin_choice": 2, "cell": {"a": 4.023, "c": 8.781}, "sites": [["Sr", "2c", 0.25, 0.25, 0.3561], ["Rh", "2a", 0.75, 0.25, 0], ["Ge", "2c", 0.25, 0.25, 0.8472], ["N", "2c", 0.25, 0.25, 0.6418]], "relaxed_in": "r²SCAN", "starting_structure": "a calculated one from the Alexandria database"}, "values": {"plasma_frequency_eV": 1.97, "rms_fermi_velocity_1e5_m_per_s": 4.64, "resistivity_times_mean_free_path_1e-16_ohm_m2": 64.5, "lowest_plasma_frequency_eV": 1.21, "highest_plasma_frequency_eV": 2.25, "resistivity_times_mean_free_path_along_best_axis_1e-16_ohm_m2": 52.0, "resistivity_times_mean_free_path_along_worst_axis_1e-16_ohm_m2": 124}, "ground_state": {"method": "r²SCAN", "program": "dft", "energy_above_hull_meV_per_atom": 0, "magnetic_order": "none"}, "notes_on_the_results": {"notes": ["The plasma frequency is 2.25 eV in the ab plane and 1.21 along c, with a root mean square of 1.97. On their own k-mesh, these sums have 0.12 states per eV and atom at the Fermi level.", "The resistivity times λ is 52.0 × 10⁻¹⁶ Ω m² in the ab plane and 124 along c, with a harmonic mean of 64.5."]}, "run_times": {"this_property": ["r²SCAN single point with band energies, 2 runs (8 atoms, 294 k-points): 18 s (bands at 65 k-points) and 18 s (bands at 147 k-points) on 4 vCPUs (AMD EPYC).", "r²SCAN single point with band energies, 3 runs (8 atoms, 294 k-points): from 8 s (bands at 360 k-points) to 12 s (bands at 320 k-points) on 16 vCPUs (AMD EPYC), summing to 30 s.", "BoltzTraP2, band interpolation and Boltzmann transport, 3 runs (8 atoms, 4 bands): from 4 s (65 irreducible k-points) to 5 s (360 irreducible k-points) on 4 vCPUs (Intel Xeon), summing to 13 s.", "Together these used 11 vCPU-minutes."]}}